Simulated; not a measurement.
{"formula": "CeAg2SnBr8", "space_group": "P2/m", "property": "Mössbauer parameters", "of": {"nucleus": "119Sn"}, "method": {"name": "r²SCAN+rVV10", "program": "dft", "known_error": "In our tests its isomer shifts missed 27 measured ones by 0.12 mm/s on average, and its splittings were typically a quarter off, and too large for tin(II)."}, "notes": ["The parameters are for atoms at rest. Velocities are for the γ ray of 23.87 keV. The splitting has the sign of eQVzz, for the excited level's tabulated quadrupole moment Q of −132 mb (Stone, IAEA, INDC(NDS)-0833, 2021).", "The hyperfine field rests on the calculated magnetic order, leaves out its orbital and dipolar parts, and isn't given as a value. At Sb in Pd₂MnSb it was 15% too large (Phys. Rev. C 13, OSTI 7362589).", "The isomer shift is against CaSnO₃ or SnO₂, from the density at the nucleus by a straight line that is fitted to the measured shifts of 27 sites. How well it ranks similar crystals hasn't been tested.", "Spin–orbit coupling is left out, which can move the gradients at and beside Ce and Sn. In our tests it moved some heavy elements' by next to nothing, and Bi's in Bi₂Se₃ by over half.", "The gradients are those of the magnetic state, whose order, uneven filling of the orbitals or slight distortion can give a site a gradient or an asymmetry that the structure's symmetry forbids.", "The remaining notes are on the crystal's structure and ground state.", "r²SCAN leaves the 4f electron of trivalent Ce at the Fermi level, which can make an insulator a metal. A partly filled 4f shell has several states in r²SCAN, and a calculation can end in one that is up to 0.1 eV per atom above the lowest.", "Without a U, r²SCAN+rVV10 can turn an insulating oxide or halide with moments into a metal.", "r²SCAN+rVV10 can give a metal moments that are too large, or that the real one lacks, and can choose the wrong order."], "caution": "The crystal's structure or ground state is in some doubt; see the notes after the results.", "structure": {"cell": {"a": 6.472, "b": 8.454, "c": 6.824, "beta": 93.1}, "sites": [["Ag", "2i", 0, 0.2558, 0], ["Ce", "1g", 0.5, 0, 0.5], ["Sn", "1h", 0.5, 0.5, 0.5], ["Br", "2m", 0.2361, 0, 0.1538], ["Br", "2n", 0.2302, 0.5, 0.168], ["Br", "4o", 0.2584, 0.2515, 0.6616]], "relaxed_in": "r²SCAN+rVV10", "starting_structure": "a calculated one from the Alexandria database"}, "values": {"sites": {"Sn": {"isomer_shift_mm_per_s": 3.38, "quadrupole_splitting_mm_per_s": 0.54, "Vzz_1e21_V_per_m2": -6.36, "asymmetry": 0.32, "Vzz_axis": "towards a neighbouring Br", "contact_hyperfine_field_T": null}}}, "ground_state": {"method": "r²SCAN+rVV10", "program": "dft", "energy_above_hull_meV_per_atom": 74, "magnetic_order": "ferromagnetic", "kind_of_order_is_decided_in_this_method": false}, "notes_on_the_results": {"notes": ["At Sn the calculation gives a contact hyperfine field of +9.0 T, counted as positive along the crystal's net spin moment.", "By Löwdin's projections, Sn's valence shell holds 1.75 s and 1.59 p electrons, of which the p orbital along the axis of Vzz holds 0.55 electrons, and the two across it 0.52 each on average. These counts move charge from anions to cations, so they compare only between sites with like neighbours, and to about 0.03 electron. In our tests an imbalance of under 0.2 electron followed the gradient poorly. In a few test crystals an s electron was worth about +3.6 mm/s of shift, and a p electron −0.4.", "The remaining notes are on the crystal's structure and ground state.", "The magnetic order is undecided, since the lowest states are too close to rank with confidence.", "The ground state's Fermi level lies about 0.3 eV below a gap of about 0.6 eV, with 1 hole between them for every 12 atoms."]}, "run_times": {"this_property": ["r²SCAN+rVV10 single point with electric field gradients, 2 runs (12 atoms, spin-polarised): 2.6 min (240 k-points) and 6.7 min (500 k-points) on 16 vCPUs (Intel Xeon).", "r²SCAN+rVV10 single point (12 atoms, 240 k-points, spin-polarised): 2.7 min on 16 vCPUs (Intel Xeon).", "Together these used 3.2 vCPU-hours."]}}